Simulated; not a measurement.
{"formula": "Cs3La(AsO4)2", "space_group": "P-3m1", "property": "Bader charges", "method": {"name": "r²SCAN, with Bader's analysis of the density", "program": "our DFT code", "known_error": "In our tests on over 100 crystals, our DFT code's and VASP's mean charges of an element differed by 0.01 e in the median, and by about 0.3 e at most, in perchlorates, where our DFT code's match a calculation with all the electrons."}, "notes": ["A Bader charge is not an oxidation state: in a salt it's usually smaller, and in an alloy it also counts how the atoms share the space.", "Our own script averages the atoms' charges, and gives any maximum of the density on a bond between two like atoms of a non-metal or metalloid to those atoms.", "The remaining notes are on the crystal's structure and ground state.", "The gap in r²SCAN is typically 20 to 30% too narrow, by our tests."], "structure": {"cell": {"a": 6.167, "c": 8.587}, "sites": [["Cs", "1a", 0, 0, 0], ["Cs", "2d", "1/3", "2/3", 0.2559], ["La", "1b", 0, 0, 0.5], ["As", "2d", "1/3", "2/3", 0.7298], ["O", "2d", "1/3", "2/3", 0.9233], ["O", "6i", 0.1837, 0.8163, 0.6604]], "relaxed_in": "r²SCAN", "starting_structure": "a calculated one from the Alexandria database"}, "values": {"mean_charges_e": {"Cs": 0.88, "La": 2.27, "As": 2.78, "O": -1.31}, "mean_basin_volumes_Å3": {"Cs": 35.0, "La": 18.9, "As": 7.7, "O": 18.0}}, "ground_state": {"method": "r²SCAN", "program": "our DFT code", "energy_above_hull_meV_per_atom": 0, "magnetic_order": "none"}, "run_times": {"this_property": ["Our DFT code, r²SCAN single point with Bader charges (14 atoms, 144 k-points): 28 s on 4 vCPUs (Intel Xeon)."]}}